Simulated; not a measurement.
{"conductor": "ZrSi2 (C49)", "space_group": "Cmcm (63)", "shape": "a free-standing wire along [100]", "atoms_in_the_bare_cut's_repeat": "Zr4Si8", "nominal_diameter_nm_at_r²SCAN's_lattice": 0.83, "series": ["The wires of ZrSi2 (C49) along [100]", "Conductors' bare wires of about 0.8 nm in diameter"], "about": "The ballistic conductance counts the channels that are open along the current, with the atoms at rest. It's the most that this perfect periodic structure could pass, with ideal contacts, and isn't a resistivity: a real line conducts far less once it's longer than a mean free path, and roughness can scatter its surface's states most.", "method": "Plane-wave PAW DFT in VASP, in r²SCAN, PBEsol, RPBE and PBEsol+SOC, at 450 eV, with the datasets Si and Zr_sv, about 11 Å of vacuum and no dipole correction. The structure is r²SCAN's, and in PBEsol and RPBE it's scaled evenly to that method's own bulk volume, without being relaxed again. PBEsol+SOC adds spin–orbit coupling to PBEsol's converged potential, without further self-consistency. The self-consistent run, which gives the work function, has a Gaussian smearing of 0.06 eV, and k-points that span 60 Å or more. In its fixed potential we took the bands and their slopes at 83 k-points in r²SCAN, on a mesh that is 6 times as fine near the Fermi level. Our own script then continued each level linearly across its cell of that mesh, found the chemical potential at 300 K, and averaged the number of open channels over the electrons' energies. The bulk's values are calculated likewise, along the same direction. The nominal diameter and cross-section are those of a cylinder that holds the conductor's atoms at the bulk's mean volume for an atom. The excess energy is at 0 K, over as much of the bulk crystal as its atoms make. 1 fΩ m² is 10⁻¹⁵ Ω m², and one quantum is 77.5 µS.", "structure_found_by": "Of the round cuts of about this diameter through the crystal, we took the one that breaks the fewest bonds for its girth and keeps near the formula, by a count of bonds and not by DFT. It keeps r²SCAN's bulk lattice along its axis, in the shortest repeat. PBEsol relaxed all its atoms, both as cut and from a shaken start with no symmetry. The shaken one ended no lower, to within 5 meV, so r²SCAN then relaxed the other. Longer repeats and other packings weren't searched, so it needn't be the lowest form, and a real wire might reconstruct or break up. r²SCAN's relaxation has 0.1 eV of smearing, and k-points that span 80 Å or more. With those it also tried a start with parallel moments and one with mixed signs. No moment of 0.1 μB stayed that lowers the cell by 3 meV, so the final runs start with no spin. r²SCAN was also searched again with its final run's settings, from parallel and mixed moments, and the lowest settled state is taken if it's over 3 meV lower, in that method alone and with no further relaxation.", "tests": "Our sums gave free electrons' exact conductance within 1% in one, two and three dimensions, but they can miscount at a node or a small gap, usually upwards, unless the mesh there is very fine. Several metals' bulk conductances are within about 1% of those that a second code, our DFT code, gave by another method, and CoSi's and CuAl2's within 3%. A finer mesh moved most tested bulks' by at most about 1%. In six wires, of Cu, Ru, Mo, NiAl, CoSi and NbAs, a cutoff of 600 eV, 5 Å more vacuum or denser k-points in the self-consistent run moved r²SCAN's conductance by at most 1.3%, its excess energy by 0.2% and its work function by 0.09 eV (2%). Two other settings matter more. ", "lab_check": "The conductance hasn't been checked against measurements. The work functions missed our check, on 24 clean faces of ten elements, in films of 1.5 nm or more, against Derry, Kern and Worth's recommended values (as arXiv:1902.07811 quotes them). On average r²SCAN's were 0.28 eV (5.9%) off, PBEsol's 0.20 eV (4.2%) and RPBE's 0.41 eV (8.7%), mostly too low, where our mark was 5%. Their changes between faces were 38 to 43% off, against a mark of 35%, though about 89% had the right sign.", "doubts": ["Some of these results are doubtful; see the notes after them."], "results": {"r²SCAN": {"ballistic_conductance_along": {"[100]": {"in_quanta_of_2e2_over_h": 2.0, "per_area_of_the_cross_section_per_fOhm_m2": 0.285, "the_bulk's_per_fOhm_m2": 0.332, "over_the_bulk's": 0.86, "quanta_with_the_chemical_potential_shifted_by_eV": {"-0.2": 1.84, "-0.1": 2.1, "+0.1": 2.04, "+0.2": 2.76}, "conductivity_over_the_bulk's_if_all_states_had_one_lifetime": 0.486}}, "density_of_states_at_the_chemical_potential_per_eV_and_atom_of_the_conductor": 0.233, "the_bulk's_density_of_states": 0.206, "work_function_eV": 4.1, "excess_energy_eV_per_atom": 0.913, "excess_energy_per_nominal_surface_J_m2": 1.82}, "PBEsol": {"lengths_scaled_by": 0.9918, "ballistic_conductance_along": {"[100]": {"in_quanta_of_2e2_over_h": 2.17, "per_area_of_the_cross_section_per_fOhm_m2": 0.314, "the_bulk's_per_fOhm_m2": 0.34, "over_the_bulk's": 0.924, "quanta_with_the_chemical_potential_shifted_by_eV": {"-0.2": 1.87, "-0.1": 2.05, "+0.1": 2.25, "+0.2": 3.17}, "conductivity_over_the_bulk's_if_all_states_had_one_lifetime": 0.486}}, "density_of_states_at_the_chemical_potential_per_eV_and_atom_of_the_conductor": 0.339, "the_bulk's_density_of_states": 0.217, "work_function_eV": 4.1, "excess_energy_eV_per_atom": 0.991, "excess_energy_per_nominal_surface_J_m2": 2.01}, "RPBE": {"lengths_scaled_by": 1.0066, "ballistic_conductance_along": {"[100]": {"in_quanta_of_2e2_over_h": 2.04, "per_area_of_the_cross_section_per_fOhm_m2": 0.287, "the_bulk's_per_fOhm_m2": 0.341, "over_the_bulk's": 0.841, "quanta_with_the_chemical_potential_shifted_by_eV": {"-0.2": 1.84, "-0.1": 2.04, "+0.1": 2.4, "+0.2": 3.15}, "conductivity_over_the_bulk's_if_all_states_had_one_lifetime": 0.447}}, "density_of_states_at_the_chemical_potential_per_eV_and_atom_of_the_conductor": 0.297, "the_bulk's_density_of_states": 0.232, "work_function_eV": 3.97, "excess_energy_eV_per_atom": 0.794, "excess_energy_per_nominal_surface_J_m2": 1.56}, "PBEsol+SOC": {"lengths_scaled_by": 0.9918, "ballistic_conductance_along": {"[100]": {"in_quanta_of_2e2_over_h": 2.18, "per_area_of_the_cross_section_per_fOhm_m2": 0.315, "the_bulk's_per_fOhm_m2": 0.34, "over_the_bulk's": 0.927, "quanta_with_the_chemical_potential_shifted_by_eV": {"-0.2": 1.85, "-0.1": 2.06, "+0.1": 2.3, "+0.2": 3.06}, "conductivity_over_the_bulk's_if_all_states_had_one_lifetime": 0.489}}, "density_of_states_at_the_chemical_potential_per_eV_and_atom_of_the_conductor": 0.34, "the_bulk's_density_of_states": 0.218}}, "agreement_on_the_conductance_per_area": {"[100]": {"range_across_methods_as_percent_of_their_mean": 10, "it_is": "below the bulk's in every method"}}, "inside_the_wire": {"about": "In r²SCAN. The shares of the conductance along [100] weigh each state by its projections on the atoms' spheres, which favour d orbitals.", "a_bond_joins_atoms_of_the_ideal_cut_within_A": 3.27, "percent_of_the_bulk's_bonds_lost": 31, "mean_change_in_a_bond's_length_percent": 3.3, "widest_distance_across_between_nuclei_A": 7.5, "percent_of_atoms_that_lost_a_bond": 83, "percent_of_the_conductance_on_those": 96}, "structure_in_r²SCAN": {"repeat_A": [[3.689, 0.0, 0.0]], "currents'_directions": {"[100]": [1.0, 0.0, 0.0]}, "atoms_A": [["Si", 1.845, 5.139, 8.154], ["Zr", 0.0, 3.668, 9.446], ["Si", 1.845, 3.104, 5.398], ["Zr", 0.0, 4.927, 6.247], ["Zr", 0.0, 7.123, 8.891], ["Si", 1.844, 7.021, 6.695], ["Si", 1.845, 2.58, 7.834], ["Si", 0.0, 5.14, 12.15], ["Si", 1.844, 3.588, 11.665], ["Zr", 0.0, 1.583, 6.328], ["Si", 1.844, 5.723, 10.467], ["Si", 1.844, 8.904, 8.05]]}, "notes_on_the_results": {"doubts": ["An atom moved by 1.5 Å from the ideal cut, so this has partly rebuilt itself, and may no longer have the named faces or the crystal's packing."]}, "run_times": ["r²SCAN relaxation of a bulk crystal, in VASP, 2 runs (6 atoms): 143 to 250 s each on 16 vCPUs (AMD EPYC, Intel Xeon).", "r²SCAN bands of a bulk crystal, in VASP (6 atoms): 4,991 s on 32 vCPUs (AMD EPYC).", "PBEsol relaxation of a bulk crystal, in VASP, 2 runs (6 atoms): 55 to 274 s each on 16 vCPUs (AMD EPYC, Intel Xeon).", "PBEsol bands of a bulk crystal, in VASP (6 atoms): 1,603 s on 32 vCPUs (Intel Xeon).", "RPBE relaxation of a bulk crystal, in VASP, 2 runs (6 atoms): 57 to 218 s each on 16 vCPUs (AMD EPYC, Intel Xeon).", "RPBE bands of a bulk crystal, in VASP (6 atoms): 1,637 s on 32 vCPUs (AMD EPYC).", "PBEsol bands with spin–orbit coupling of a bulk crystal, in VASP (6 atoms): 8,973 s on 32 vCPUs (Intel Xeon).", "PBEsol relaxation of a wire, in VASP, 2 runs (12 atoms): 328 to 652 s each on 32 vCPUs (AMD EPYC, Intel Xeon).", "r²SCAN relaxation of a wire, in VASP, which ended unfinished, 2 runs (12 atoms): 1,968 to 1,987 s each on 32 vCPUs (AMD EPYC, Intel Xeon).", "r²SCAN relaxation of a wire, in VASP (12 atoms): 1,218 s on 32 vCPUs (Intel Xeon).", "r²SCAN single point of a wire, in VASP, 4 runs (12 atoms): 411 to 760 s each on 32 vCPUs (AMD EPYC, Intel Xeon).", "r²SCAN bands of a wire, in VASP (12 atoms): 795 s on 32 vCPUs (AMD EPYC).", "r²SCAN single point of a bulk crystal, in VASP (6 atoms): 413 s on 16 vCPUs (AMD EPYC).", "PBEsol bands of a wire, in VASP (12 atoms): 493 s on 32 vCPUs (AMD EPYC).", "PBEsol single point of a bulk crystal, in VASP (6 atoms): 188 s on 16 vCPUs (AMD EPYC).", "RPBE bands of a wire, in VASP (12 atoms): 378 s on 32 vCPUs (Intel Xeon).", "RPBE single point of a bulk crystal, in VASP (6 atoms): 163 s on 16 vCPUs (AMD EPYC).", "PBEsol bands with spin–orbit coupling of a wire, in VASP (12 atoms): 1,057 s on 32 vCPUs (AMD EPYC)."]}